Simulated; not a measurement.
{"formula": "LiH4IO6·H2O", "space_group": "P-1", "property": "Seebeck coefficient against doping and temperature", "of": {"carriers": "electrons"}, "method": {"name": "Boltzmann equation at a constant relaxation time, on r²SCAN's bands with spin–orbit coupling and without rVV10", "program": "The DFT code and BoltzTraP2 26.3.1", "known_error": "In our only tests with gaps over 1 eV in r²SCAN, on three oxides and TiCoSb, whose gaps reach 2.2 eV, it fell short of all 14 measured coefficients, typically by a third. Our checks add no k-points between the lines that a note describes, so a value can occasionally be off by several times what they show, above all where many bands cross near an edge, as in a supercell."}, "notes": ["Each mass is that of one parabolic band with as many electrons and the same conductivity or Seebeck coefficient.", "The values without an axis are for grains of all orientations side by side. In so low a symmetry the axes are the conductivity's principal ones, which are found anew at each doping and temperature.", "While one sign of carrier conducts, the coefficient depends on how the relaxation time changes with energy, and not on its length. The second set of values has scattering in proportion to the density of states, which in doped crystals missed measurements by more, nearly always falling short, and sometimes had the wrong sign.", "The highest power factor is sought among the dopings of 10¹⁷ to 10²¹ per cm³ that give the coefficient the carriers' own sign, and leave the Fermi level within 0.5 eV of the gap.", "Doping only moves the Fermi level in the static crystal's bands, which is crude at 10²¹ per cm³. Phonon drag and polarons are left out, and whether the crystal can be so doped or so heated isn't calculated.", "The remaining notes are on the crystal's structure and ground state.", "The gap in r²SCAN+rVV10 is typically 20 to 30% too narrow, by our tests."], "values": {"net_doping_per_cm3": [1e+18, 1e+19, 1e+20, 1e+21], "seebeck_coefficient_microvolt_per_K": {"300 K": [-466, -272, -106, -22], "600 K": [-558, -361, -176, -45], "900 K": [-612, -414, -223, -67]}, "seebeck_coefficient_with_scattering_by_density_of_states_microvolt_per_K": {"300 K": [-415, -223, -65, 5], "600 K": [-500, -304, -120, 4], "900 K": [-550, -352, -161, -7]}, "seebeck_coefficient_by_axis_microvolt_per_K": {"best conducting": {"300 K": [-467, -273, -107, -34], "600 K": [-562, -366, -182, -66], "900 K": [-624, -427, -237, -92]}, "second": {"300 K": [-466, -271, -105, -22], "600 K": [-554, -357, -170, -40], "900 K": [-601, -403, -210, -55]}, "third": {"300 K": [-465, -270, -104, 6], "600 K": [-556, -359, -174, -5], "900 K": [-606, -408, -215, -23]}}, "conductivity_over_relaxation_time_1e18_per_ohm_m_s": {"300 K": [0.033, 0.33, 3.0, 17], "600 K": [0.029, 0.29, 2.7, 16], "900 K": [0.025, 0.25, 2.3, 15]}, "conductivity_over_relaxation_time_by_axis_1e18_per_ohm_m_s": {"best conducting": {"300 K": [0.039, 0.39, 3.6, 25], "600 K": [0.035, 0.35, 3.3, 24], "900 K": [0.031, 0.31, 2.9, 22]}, "second": {"300 K": [0.032, 0.32, 2.9, 15], "600 K": [0.028, 0.28, 2.6, 14], "900 K": [0.023, 0.23, 2.1, 12]}, "third": {"300 K": [0.028, 0.27, 2.5, 11], "600 K": [0.024, 0.24, 2.2, 10], "900 K": [0.02, 0.2, 1.9, 9.2]}}, "fermi_level_above_the_conduction_band_bottom_eV": {"300 K": [-0.08, -0.01, 0.08, 0.33], "600 K": [-0.21, -0.09, 0.06, 0.32], "900 K": [-0.37, -0.19, 0.01, 0.3]}, "conductivity_mass_in_electron_masses": {"300 K": [0.86, 0.86, 0.93, 1.6], "600 K": [0.97, 0.98, 1.0, 1.8], "900 K": [1.1, 1.1, 1.2, 1.9]}, "seebeck_mass_in_electron_masses": {"300 K": [0.81, 0.81, 0.83, 0.72], "600 K": [0.83, 0.83, 0.84, 0.76], "900 K": [0.84, 0.84, 0.84, 0.76]}, "highest_power_factor_over_relaxation_time_1e10_W_per_m_K2_s": {"300 K": 3.5, "600 K": 8.5, "900 K": 13}, "doping_at_that_power_factor_per_cm3": {"300 K": 6e+19, "600 K": 1e+20, "900 K": 2e+20}, "seebeck_coefficient_at_that_power_factor_microvolt_per_K": {"300 K": -136, "600 K": -151, "900 K": -167}, "gap_of_these_bands_eV": 3.42}, "structure": {"cell": {"a": 5.538, "b": 5.683, "c": 9.536, "alpha": 101.06, "beta": 95.65, "gamma": 114.56}, "sites": [["Li", "2i", 0.2512, 0.2321, 0.0107], ["H", "2i", 0.139, 0.9168, 0.4171], ["H", "2i", 0.1777, 0.8604, 0.1464], ["H", "2i", 0.2164, 0.7633, -0.0109], ["H", "2i", 0.2014, 0.5445, 0.2832], ["H", "2i", 0.3136, 0.9514, 0.7348], ["H", "2i", 0.4466, 0.704, 0.5609], ["I", "2i", 0.3314, 0.3879, 0.7143], ["O", "2i", 0.0611, 0.7693, 0.3251], ["O", "2i", 0.1484, 0.8754, 0.0473], ["O", "2i", 0.2786, 0.428, 0.2372], ["O", "2i", 0.3229, 0.1099, 0.8043], ["O", "2i", 0.3356, 0.5634, 0.8934], ["O", "2i", 0.335, 0.1959, 0.5393], ["O", "2i", 0.3259, 0.6719, 0.6344]], "relaxed_in": "r²SCAN+rVV10", "starting_structure": "a measured one from the Crystallography Open Database"}, "ground_state": {"method": "r²SCAN+rVV10", "program": "dft", "energy_above_hull_meV_per_atom": 20, "magnetic_order": "none"}, "notes_on_the_results": {"notes": ["The bands have a gap of 3.42 eV, against a gap of 3.41 eV without spin–orbit coupling.", "Within 0.3 eV of their bottom, the conduction bands have minima at Γ (one valley).", "The sums count the calculated bands' states within 1.2 eV of the band edges, with BoltzTraP2's limit on the Fermi function's argument (fd._FD_XMAX) set to 60. For the second set, our script finds the mean squared velocity at each energy in bins of 0.005 meV, on up to eight randomly shifted k-meshes.", "BoltzTraP2 interpolated the bands from 530 k-points that symmetry leaves distinct, and misses further points near the edges by about 1 meV. The crystal's lattice planes lie up to 9.2 Å apart, so each k-point near a band edge was put on a line of 16 across the zone, at right angles to those planes. As a check, the sums were repeated with lines of half as many, and with a Fourier series that is smoother from one line to the next, each time with other random shifts. That changes the given tables of Seebeck coefficients and conductivities by 1% or less, with a coefficient's size taken as at least 86 μV/K and at most 500."]}, "run_times": {"this_property": ["r²SCAN single point, 2 runs (30 atoms): 9 s (48 k-points) and 14 s (168 k-points) on 16 vCPUs (AMD EPYC).", "r²SCAN single point with band energies, 2 runs (30 atoms, 48 k-points): 7 s (bands at 7 k-points) and 14 s (bands at 144 k-points) on 16 vCPUs (AMD EPYC).", "r²SCAN+SOC single point with band energies, 2 runs (30 atoms, 48 k-points): 43 s (bands at 86 k-points) and 45 s (bands at 88 k-points) on 16 vCPUs.", "r²SCAN+SOC single point with band energies, 2 runs (30 atoms, 48 k-points, bands at 195 k-points): 2.4 to 2.6 min each on 16 vCPUs (Intel Xeon).", "BoltzTraP2, band interpolation and Boltzmann transport, 3 runs (30 atoms, 14 bands): from 23 s (266 irreducible k-points) to 34 s (530 irreducible k-points) on 4 vCPUs (Intel Xeon), summing to 88 s.", "BoltzTraP2, band interpolation and search for valleys (30 atoms, 14 bands, 146 irreducible k-points): 3 s on 4 vCPUs (Intel Xeon).", "Together these used 2.0 vCPU-hours."]}}